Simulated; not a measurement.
{"formula": "Sc2Co3Pt", "space_group": "P6_3/mmc", "property": "plasma frequency and Fermi velocity", "method": {"name": "r²SCAN", "program": "The DFT code and BoltzTraP2 26.3.1", "known_error": "In our tests on 28 metals, its plasma frequencies missed the measured ones by 13% in the median and were mostly too high, most of all in the magnets Fe and FeSn, at 1.7 and 2.6 times the measured."}, "notes": ["BoltzTraP2 interpolated the bands from 600 irreducible k-points. The sums over the Fermi surface are at 300 K, without spin–orbit coupling. The plasma frequency is Drude's, unscreened. All electrons are taken to have one mean free path λ, which isn't calculated. Correlations that make electrons heavier are left out.", "These are the figures of the magnetic order that is given, and can change much with that order.", "The remaining notes are on the crystal's structure and ground state.", "r²SCAN puts the magnetic metals Cr, Fe and Co too low in energy beside many of their compounds, so one that has been made can seem unstable, most of all where that element is among its competing phases.", "r²SCAN can give a metal moments that are too large, or that the real one lacks, and can choose the wrong order."], "values": {"plasma_frequency_eV": 3.14, "rms_fermi_velocity_1e5_m_per_s": 3.36, "resistivity_times_mean_free_path_1e-16_ohm_m2": 18.4, "lowest_plasma_frequency_eV": 3.06, "highest_plasma_frequency_eV": 3.28, "resistivity_times_mean_free_path_along_best_axis_1e-16_ohm_m2": 15.2, "resistivity_times_mean_free_path_along_worst_axis_1e-16_ohm_m2": 20.5, "spin_polarisation_of_current_percent": 18}, "structure": {"cell": {"a": 4.816, "c": 8.771}, "sites": [["Sc", "4f", "1/3", "2/3", 0.0767], ["Co", "6h", 0.8299, 0.6598, 0.25], ["Pt", "2a", 0, 0, 0]], "relaxed_in": "r²SCAN", "starting_structure": "a calculated one from the Alexandria database"}, "ground_state": {"method": "r²SCAN", "program": "dft", "energy_above_hull_meV_per_atom": 18, "magnetic_order": "ferromagnetic"}, "notes_on_the_results": {"notes": ["The plasma frequency is 3.06 eV in the ab plane and 3.28 along c, with a root mean square of 3.14.", "The resistivity times λ is 20.5 × 10⁻¹⁶ Ω m² in the ab plane and 15.2 along c, with a harmonic mean of 18.4.", "The mean plasma frequency is 2.41 eV for the majority spin and 2.01 eV for the minority spin, which add in squares. In these sums the two spins have 0.17 and 0.32 states per eV and atom, with root-mean-square velocities of 4.42 and 2.65 × 10⁵ m/s. With one relaxation time, the current's spin polarisation is 18%, in favour of the majority spin."]}, "run_times": {"this_property": ["r²SCAN single point with band energies, 8 runs (12 atoms, 600 k-points, spin-polarised): from 14 s (bands at 56 k-points) to 42 s (bands at 320 k-points) on 16 vCPUs (AMD EPYC), summing to 3.3 min.", "BoltzTraP2, band interpolation and Boltzmann transport, 4 runs (12 atoms, 18 bands): from 6 s (56 irreducible k-points) to 12 s (600 irreducible k-points) on 4 vCPUs (AMD EPYC), summing to 33 s.", "Together these used 56 vCPU-minutes."]}}